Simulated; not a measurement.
{"formula": "CsMgSb", "space_group": "P4/nmm", "property": "phonon spectrum", "method": {"name": "harmonic phonons by finite displacements in r²SCAN+rVV10", "program": "The DFT code for the forces and phonopy 4.13 for the interpolation, with our own scripts for the force constants and sums", "known_error": "In our tests of r²SCAN on insulators without moments, the highest optical frequency at Γ, without any longitudinal shift, was typically 1.3% from the measured one (91 crystals) and the entropy at 298 K 1.2% (62), with nine in ten within about 6 and 4%, but one soft polar mode was 30% too low."}, "notes": ["The force constants are from frozen waves at 12 distinct wavevectors, on a superlattice that is at least 17 Å across.", "The LO–TO splitting is from Born charges and ε∞ found by perturbation theory with r²SCAN.", "The optical frequencies at Γ are without the shift of the longitudinal modes.", "The sums over the modes are given whether or not the crystal survives to each temperature, and leave out anharmonicity and thermal expansion.", "An instability between the calculated wavevectors could be missed, as could a weak one to a uniform strain.", "The Debye temperature is that of a Debye spectrum with the same mean frequency, and can lie far from the usual one, which rests on the sound waves.", "The dispersion's lines are in the reciprocal axes of the conventional cell, and run from Γ up to the wave that doubles the primitive cell. A point with * is interpolated, which is least sure for the lowest branches, and can make a real mode imaginary. At ζ = 0 the longitudinal modes have their shift for that direction.", "The values leave out spin–orbit coupling.", "The remaining notes are on the crystal's structure and ground state.", "Without spin–orbit coupling, a narrow gap in r²SCAN+rVV10 of a compound of Sb, Te, Hg or Tl can be too wide as well as too narrow.", "With spin–orbit coupling a gap in r²SCAN+rVV10 is usually too narrow, so it needn't be nearer the real one than the gap without."], "structure": {"origin_choice": 2, "cell": {"a": 4.909, "c": 8.886}, "sites": [["Cs", "2c", 0.25, 0.25, 0.3595], ["Mg", "2a", 0.75, 0.25, 0], ["Sb", "2c", 0.25, 0.25, 0.8207]], "relaxed_in": "r²SCAN+rVV10", "starting_structure": "a calculated one, made by putting other elements into a structure from the Materials Project or the Crystallography Open Database and relaxing it with the learned potential PET-OMat"}, "values": {"has_imaginary_modes": false, "highest_frequency_cm-1": 266, "optical_frequencies_at_gamma_cm-1": [54, 54, 66, 72, 72, 75, 90, 90, 111, 190, 190, 197, 224, 224, 259], "highest_longitudinal_frequency_at_gamma_cm-1": 264, "frequencies_at_zone_boundary_cm-1": {"Z": [18, 18, 41, 47, 47, 58, 75, 75, 80, 90, 90, 115, 190, 190, 197, 224, 224, 263], "R": [49, 49, 52, 52, 54, 54, 76, 76, 88, 88, 116, 116, 197, 197, 210, 210, 238, 238], "X": [49, 49, 54, 54, 63, 63, 76, 76, 81, 81, 116, 116, 197, 197, 210, 210, 238, 238], "M": [50, 50, 60, 60, 65, 65, 90, 90, 91, 91, 119, 119, 174, 174, 191, 191, 266, 266], "A": [52, 52, 57, 57, 63, 63, 90, 90, 94, 94, 119, 119, 174, 174, 191, 191, 263, 263]}, "dispersion_cm-1": {"(ζ, 0, 0)": {"ζ = 0": [0, 0, 0, 54, 54, 66, 72, 75, 76, 91, 91, 111, 190, 197, 224, 224, 228, 259], "ζ = 1/8*": [12, 19, 28, 54, 54, 62, 71, 76, 81, 90, 95, 111, 192, 195, 222, 223, 229, 256], "ζ = 1/4": [28, 37, 50, 53, 54, 56, 71, 80, 85, 87, 105, 112, 191, 197, 214, 221, 231, 250], "ζ = 3/8*": [44, 49, 51, 54, 55, 63, 71, 81, 82, 84, 113, 115, 192, 203, 205, 216, 234, 244], "ζ = 1/2": [49, 49, 54, 54, 63, 63, 76, 76, 81, 81, 116, 116, 197, 197, 210, 210, 238, 238]}, "(ζ, ζ, 0)": {"ζ = 0": [0, 0, 0, 54, 54, 66, 72, 75, 76, 91, 91, 111, 190, 197, 224, 224, 228, 259], "ζ = 1/8*": [19, 25, 40, 53, 56, 59, 73, 77, 82, 93, 95, 111, 182, 201, 218, 223, 232, 253], "ζ = 1/4": [41, 42, 52, 53, 60, 65, 76, 80, 86, 100, 105, 112, 182, 192, 202, 209, 246, 253], "ζ = 3/8*": [48, 51, 56, 58, 64, 67, 78, 88, 91, 100, 114, 116, 178, 182, 189, 195, 260, 261], "ζ = 1/2": [50, 50, 60, 60, 65, 65, 90, 90, 91, 91, 119, 119, 174, 174, 191, 191, 266, 266]}, "(0, 0, ζ)": {"ζ = 0": [0, 0, 0, 54, 54, 66, 72, 72, 91, 91, 91, 111, 190, 190, 197, 224, 224, 264], "ζ = 1/8*": [6, 6, 13, 53, 53, 65, 72, 72, 89, 90, 90, 112, 190, 190, 197, 224, 224, 264], "ζ = 1/4*": [12, 12, 25, 50, 50, 64, 73, 73, 85, 90, 90, 113, 190, 190, 197, 224, 224, 263], "ζ = 3/8*": [16, 16, 36, 48, 48, 60, 74, 74, 81, 90, 90, 114, 190, 190, 197, 224, 224, 263], "ζ = 1/2": [18, 18, 41, 47, 47, 58, 75, 75, 80, 90, 90, 115, 190, 190, 197, 224, 224, 263]}}, "density_of_states": {"bin_width_cm-1": 20, "percent_of_modes": [0, 3, 23, 15, 14, 11, 0, 0, 1, 12, 7, 4, 7, 1]}, "mean_frequency_cm-1": 120, "mean_frequency_by_element_cm-1": {"Cs": 58, "Mg": 204, "Sb": 96}, "debye_temperature_of_the_mean_frequency_K": 229, "widest_gap_cm-1": 55, "branch_groups": [{"branches": 12, "range_cm-1": [0, 119], "kinetic_energy_percent": {"Cs": 50, "Sb": 47}}, {"branches": 6, "range_cm-1": [174, 266], "kinetic_energy_percent": {"Mg": 93}}], "zero_point_energy_meV_per_atom": 22.2, "vibrational_free_energy_meV_per_atom": {"50 K": 21, "100 K": 13, "200 K": -15, "298 K": -55, "600 K": -222, "1000 K": -503}, "vibrational_entropy_J_per_K_mol_atoms": {"50 K": 8.5, "100 K": 19.5, "200 K": 34.3, "298 K": 43.8, "600 K": 60.9, "1000 K": 73.5}, "isochoric_heat_capacity_J_per_K_mol_atoms": {"50 K": 12.4, "100 K": 19.1, "200 K": 23.1, "298 K": 24.0, "600 K": 24.7, "1000 K": 24.9}, "isochoric_specific_heat_at_298_K_J_per_g_K": 0.259, "mean_on_site_force_constant_N_per_m": {"Cs": 29, "Mg": 62, "Sb": 78}, "rms_displacement_along_one_axis_at_298_K_Å": {"Cs": 0.145, "Mg": 0.121, "Sb": 0.113}, "rms_displacement_along_one_axis_at_0_K_Å": {"Cs": 0.049, "Mg": 0.062, "Sb": 0.042}, "rms_displacement_by_axis_at_298_K_Å": {"Cs": {"c": 0.144, "perpendicular to c": 0.145}, "Mg": {"c": 0.131, "perpendicular to c": 0.116}, "Sb": {"c": 0.123, "perpendicular to c": 0.107}}}, "ground_state": {"method": "r²SCAN+rVV10", "program": "dft", "energy_above_hull_meV_per_atom": 0, "magnetic_order": "none"}, "notes_on_the_results": {"notes": ["The zone's boundary is listed only where a wave doubles the cell. The softest mode there has 50% of its kinetic energy on Sb, 40% on Cs and 10% on Mg, and moves the atoms mostly perpendicular to c."]}, "run_times": {"this_property": ["r²SCAN+rVV10 single point, 7 runs (6 atoms, 128 k-points): 13 to 26 s each on 4 vCPUs, summing to 2.4 min.", "r²SCAN+rVV10 single point, 31 runs: from 6 s to 23 s (both of those: 12 atoms, 64 k-points) on 16 vCPUs, summing to 7.0 min.", "r²SCAN DFPT permittivity and Born charges with their ground state (6 atoms, 100 k-points, further k-points of its own for the field's response): 70 s on 4 vCPUs (Intel Xeon).", "phonopy, phonon spectrum and thermal properties from given force constants (6 atoms): 2 s on 4 vCPUs (AMD EPYC).", "phonopy, phonon density of states from given force constants (6 atoms): 2 s on 4 vCPUs (AMD EPYC).", "phonopy, phonon dispersion from given force constants (6 atoms): 2 s on 4 vCPUs (AMD EPYC).", "Together these used 2.1 vCPU-hours."]}}